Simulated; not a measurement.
{"formula": "NiPd6Pt", "space_group": "P4/mmm", "property": "electric field gradients and quadrupole couplings", "method": {"name": "r²SCAN", "program": "our DFT code", "known_error": "These runs use our DFT code's usual PAW data, as the ground state did."}, "notes": ["The gradients are for atoms at rest. Vzz is the tensor's principal value of largest size. A coupling is the size of eQVzz/h, for the isotope's tabulated quadrupole moment Q (Stone, IAEA, INDC(NDS)-0833, 2021). A site's number counts its element's sites in the structure's order.", "Spin–orbit coupling is left out, which can move the gradients at and beside Pt. In our tests it moved some heavy elements' by next to nothing, and Bi's in Bi₂Se₃ by over half.", "We haven't compared a gradient at Pt with measurement, so the known error doesn't cover it.", "The gradients are those of the magnetic state, whose order, uneven filling of the orbitals or slight distortion can give a site a gradient or an asymmetry that the structure's symmetry forbids. Where it makes a site's atoms differ, the largest is given. An NQR line leaves out the hyperfine field of that order, which would split it.", "The remaining notes are on the crystal's structure and ground state.", "r²SCAN can give a metal moments that are too large, or that the real one lacks, and can choose the wrong order."], "caution": "Some of these results are doubtful; see the notes after them.", "structure": {"cell": {"a": 3.874, "c": 7.746}, "sites": [["Ni", "1a", 0, 0, 0], ["Pd", "1c", 0.5, 0.5, 0], ["Pd", "1d", 0.5, 0.5, 0.5], ["Pd", "4i", 0, 0.5, 0.2416], ["Pt", "1b", 0, 0, 0.5]], "relaxed_in": "r²SCAN", "starting_structure": "a calculated one from the Alexandria database"}, "values": {"sites": {"Ni": {"Vzz_1e21_V_per_m2": 3.35, "asymmetry": 0.0, "isotope": "61Ni", "quadrupole_coupling_size_MHz": 13.1, "highest_NQR_line_MHz": 6.56}, "Pd1": {"Vzz_1e21_V_per_m2": 0.05, "asymmetry": 0.0, "isotope": "105Pd", "quadrupole_coupling_size_MHz": 0.808, "highest_NQR_line_MHz": 0.242}, "Pd2": {"Vzz_1e21_V_per_m2": -1.26, "asymmetry": 0.0, "isotope": "105Pd", "quadrupole_coupling_size_MHz": 20.0, "highest_NQR_line_MHz": 6.01}, "Pd3": {"Vzz_1e21_V_per_m2": -0.18, "asymmetry": 0.35, "isotope": "105Pd", "quadrupole_coupling_size_MHz": 2.86, "highest_NQR_line_MHz": 0.839}, "Pt": {"Vzz_1e21_V_per_m2": -3.38, "asymmetry": 0.0, "Vzz_axis": "along c"}}}, "ground_state": {"method": "r²SCAN", "program": "our DFT code", "energy_above_hull_meV_per_atom": 37, "magnetic_order": "ferromagnetic"}, "notes_on_the_results": {"notes": ["By Löwdin's projections in our DFT code, Pt's d orbitals hold 9.01 electrons, and dxy + dx²−y² − (dxz + dyz)/2 − dz² is −0.04, with z along the axis of Vzz. These counts move charge from anions to cations, so they compare only between sites with like neighbours, and to about 0.03 electron. A positive imbalance makes Vzz more positive, but uneven p orbitals, which aren't counted, often outweigh it.", "The gradient at Pd1, Pd2, Pd3 and Pt is what is left of large parts that cancel. In our repeats of gradients over 0.3 × 10²¹ V/m² that passed our other checks, our DFT code's and VASP's sizes differed by over a quarter at 3 of 36 sites of Pd.", "The gradient at Ni is less sure than the known error says. In our repeats of gradients over 0.3 × 10²¹ V/m² that passed our other checks, our DFT code's and VASP's sizes differed by over a quarter at 17 of 48 sites of Ni, against 4% of the sites of most other elements.", "At Ni, Pd1, Pd2 and Pd3, a coarser mesh of k-points may change the gradient by up to a quarter, or by 0.04 × 10²¹ V/m² where it is small."]}, "run_times": {"this_property": ["Our DFT code, r²SCAN single point with electric field gradients (8 atoms, 3,388 k-points, spin-polarised): 2.1 min on 16 vCPUs (Intel Xeon).", "Our DFT code, r²SCAN single point with electric field gradients on a coarser k-mesh as a check (8 atoms, 1,620 k-points, spin-polarised): 1.9 min on 4 vCPUs (Intel Xeon).", "Our DFT code, r²SCAN single point (8 atoms, 800 k-points, spin-polarised): 2.0 min on 4 vCPUs (Intel Xeon).", "Together these used 49 vCPU-minutes."]}}